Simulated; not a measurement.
{"material": "amorphous Co₇₀P₁₇C₇B₆", "nominal_atomic_percent": {"B": 6.0, "C": 7.0, "Co": 70.0, "P": 17.0}, "how_its_cells_were_made": "The learned potential PET-OMat-S 1.0 cooled 4 melts of about 100 atoms (starting temperature 2300 to 2500 K) at 63 to 69 K/ps, with its pressure corrected to DFT's, to 45% of their starting temperature, and then to 300 K in a few ps. VASP, in r²SCAN at one k-point, with collinear spin from a ferromagnetic start, then relaxed each glass's atoms and volume at 0 K. So fast a quench leaves more disorder than a real glass has, and the composition may really crystallise or unmix.", "cell": "Number 2 of 3. One cell's values scatter about the glass's.", "atoms_in_the_cell": {"B": 6, "C": 7, "Co": 69, "P": 17}, "structure": {"method": "A learned potential's quench, relaxed in r²SCAN by VASP.", "cubic_cell_side_angstrom": 10.064, "positions_angstrom": {"B": [[6.31, 8.57, 2.82], [3.72, 5.29, 4.61], [0.85, 5.79, 5.11], [0.41, 4.76, 2.36], [0.41, 6.74, 9.99], [7.91, 9.67, 3.7]], "C": [[3.31, 9.08, 1.17], [6.43, 1.34, 1.98], [8.43, 1.97, 9.29], [4.33, 6.58, 3.97], [3.52, 8.23, 6.13], [8.33, 5.41, 7.98], [8.65, 3.51, 4.12]], "Co": [[9.62, 7.39, 5.36], [9.78, 9.77, 2.98], [9.72, 8.29, 1.17], [10.04, 5.05, 8.83], [5.47, 2.78, 2.88], [7.06, 4.75, 6.57], [2.34, 2.54, 9.79], [1.47, 5.06, 0.72], [7.72, 4.76, 10.01], [7.5, 2.43, 0.81], [7.56, 9.85, 1.75], [2.0, 7.6, 0.99], [9.35, 5.39, 3.93], [5.19, 8.39, 6.88], [0.68, 7.28, 3.08], [2.47, 2.15, 5.8], [3.41, 1.35, 2.07], [5.18, 1.78, 0.66], [0.88, 2.83, 7.78], [3.46, 6.63, 7.2], [1.5, 0.16, 1.24], [8.42, 7.74, 3.15], [3.73, 3.65, 1.21], [6.34, 8.2, 9.08], [8.28, 2.62, 5.67], [2.31, 4.89, 8.51], [5.3, 9.47, 1.07], [9.57, 4.86, 6.42], [9.9, 3.12, 0.05], [7.1, 7.35, 1.17], [8.86, 3.68, 2.31], [4.58, 8.38, 4.44], [2.0, 5.3, 3.33], [9.1, 9.98, 5.43], [7.01, 0.64, 9.34], [4.33, 7.57, 2.12], [2.37, 4.71, 5.95], [6.92, 8.55, 5.01], [7.87, 1.71, 3.33], [9.25, 5.96, 1.36], [5.8, 0.35, 3.52], [7.53, 7.11, 7.04], [6.97, 4.34, 4.06], [7.25, 9.61, 7.14], [2.89, 9.06, 7.78], [1.44, 3.01, 2.02], [8.35, 3.4, 8.09], [6.22, 6.72, 3.43], [4.96, 2.05, 8.38], [1.01, 6.55, 7.13], [1.56, 1.21, 3.66], [4.05, 7.89, 9.68], [3.21, 3.31, 3.71], [2.54, 9.01, 3.0], [0.49, 8.61, 8.9], [5.37, 6.14, 5.67], [4.65, 5.1, 2.75], [8.61, 6.94, 9.2], [2.76, 9.72, 5.38], [1.03, 0.19, 6.98], [4.74, 3.69, 5.52], [9.45, 0.61, 0.05], [2.35, 7.21, 4.97], [3.46, 0.33, 9.83], [5.4, 5.75, 0.19], [0.61, 3.48, 4.44], [8.97, 1.09, 7.7], [5.09, 0.93, 6.08], [4.85, 4.49, 7.89]], "P": [[5.54, 6.49, 8.03], [6.3, 2.75, 6.84], [6.88, 5.18, 1.98], [5.72, 3.64, 9.77], [5.07, 9.95, 8.39], [3.87, 1.22, 4.27], [1.37, 0.63, 9.05], [0.26, 1.83, 5.86], [2.16, 7.2, 8.88], [8.16, 8.95, 9.87], [7.06, 0.82, 5.28], [3.43, 5.88, 1.06], [7.65, 6.34, 4.99], [0.9, 9.02, 4.61], [3.18, 3.07, 7.62], [9.78, 1.64, 1.99], [9.27, 8.54, 7.17]]}}, "density": {"method": "The volume that VASP's r²SCAN gave after the learned potential's quench.", "known_error": "Against 31 measured amorphous metals it was 3% high on average, and its root-mean-square error in a change was 9%.", "g_per_cm3": 7.73}}